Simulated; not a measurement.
{"formula": "EuPdPb2", "space_group": "Cmcm", "property": "orbital make-up of the electronic states", "method": {"name": "r²SCAN, with Löwdin's projections of the states", "program": "our DFT code", "known_error": "In our tests on 61 crystals, our DFT code and VASP agreed within 0.05 eV on a centre and 1 point on a share nine times in ten, but another choice of orbitals often changes a share by 10 to 60% of itself, and typically moves a centre by 0.1 eV, or by 0.3 for an early metal's d and 0.7 for a metal's p."}, "notes": ["Our DFT code projects the states on free atoms' orbitals, made orthogonal by Löwdin's method, and our own script averages over energy, so counts and shares are approximate.", "A shell's centre is the mean energy of the middle 80% of its filled states, over all its element's atoms, and its marks are the means around their 10% and 90% points. Its count includes its share of the bonds, so a formally empty shell has one too.", "Energies are from the Fermi level, and states are counted down to −12 eV, or −17 for Eu 5d, Pb 6s and Pb 6p. A shell may have gaps between its marks, so its centre is a mean and needn't be a level. Weight in a distant band can pull a mark far out, and the centre too.", "Densities of states are of both spins, and are converged to about 5%, except beside narrow peaks and in dips. Those at the Fermi level are averaged over about 0.1 eV, so beside a steep edge they take in its tail.", "The rest of the states lies in shells that aren't named, such as most elements' outer s, or in no orbital, as between the atoms. Most metals' empty p shells aren't projected on, so their neighbours' counts and shares take in part of that weight.", "The d shell of Eu is wide enough to take in part of the neighbours' states, so its weight in the filled states and at the Fermi level can be too high.", "These states are calculated without spin–orbit coupling, which would split Eu 4f and Pb 6p.", "The remaining notes are on the crystal's structure and ground state.", "r²SCAN puts Eu's filled 4f levels too high, which narrows the gap of a compound of divalent Eu or closes it, and its volume can be 5% too small.", "r²SCAN can choose the wrong magnetic order in a metal."], "caution": "The crystal's structure or ground state is in some doubt; see the notes after the results.", "structure": {"cell": {"a": 4.608, "b": 11.674, "c": 7.723}, "sites": [["Eu", "4c", 0, 0.0726, 0.25], ["Pd", "4c", 0, 0.8013, 0.25], ["Pb", "8f", 0, 0.3575, 0.0443]], "relaxed_in": "r²SCAN", "starting_structure": "a calculated one from the Open Quantum Materials Database"}, "values": {"filled_shells": {"Eu 5d": {"electrons_per_atom": 1.5, "centre_eV": -3.14, "lower_mark_eV": -9.2, "upper_mark_eV": -0.4}, "Eu 4f": {"electrons_per_atom": 6.9, "centre_eV": -0.36, "lower_mark_eV": -0.5, "upper_mark_eV": -0.3}, "Pd 4d": {"electrons_per_atom": 9.3, "centre_eV": -3.07, "lower_mark_eV": -3.9, "upper_mark_eV": -1.9}, "Pb 6s": {"electrons_per_atom": 1.5, "centre_eV": -8.68, "lower_mark_eV": -10.3, "upper_mark_eV": -3.7}, "Pb 6p": {"electrons_per_atom": 2.5, "centre_eV": -2.56, "lower_mark_eV": -5.8, "upper_mark_eV": -0.6}}, "states_at_the_fermi_level_per_eV_per_atom": 0.45, "mean_states_per_eV_per_atom_in_ranges_from_the_fermi_level": {"−1.5 to 0 eV": 1.63, "−0.3 to 0 eV": 1.41, "0 to 0.3 eV": 0.42, "0 to 1.5 eV": 0.45}, "shares_at_the_fermi_level_percent": {"Pb 6p": 36, "Eu 4f": 24, "Eu 5d": 21, "Pd 4d": 9, "Pb 6s": 5, "the rest": 5}, "states_at_the_fermi_level_per_eV_per_atom_of_its_element": {"Eu 5d": 0.38, "Eu 4f": 0.43, "Pd 4d": 0.17, "Pb 6s": 0.05, "Pb 6p": 0.32}}, "ground_state": {"method": "r²SCAN", "program": "our DFT code", "energy_above_hull_meV_per_atom": 0, "magnetic_order": "antiferromagnetic", "kind_of_order_is_decided_in_this_method": false}, "notes_on_the_results": {"notes": ["Within 1.5 eV of the Fermi level the density of states, per eV and atom and averaged over about 0.1 eV, is highest (7.69) at −0.35 eV. It stays above half of that from −0.47 to −0.23 eV. Within 1.5 eV of the Fermi level it is lowest (0.34) at +0.55 eV.", "The remaining notes are on the crystal's structure and ground state.", "The magnetic order is undecided, since the lowest states are too close to rank with confidence.", "In its magnetic order, a distortion strains the crystal by up to 0.3%, which is averaged out in the structure that is given.", "Spin–orbit coupling takes the ground state's density of states at the Fermi level from 0.45 to 0.58 per eV per atom."]}, "run_times": {"this_property": ["Our DFT code, r²SCAN single point with density of states (16 atoms, 192 k-points, 1,125-point k-mesh for the density of states, spin-polarised): 2.6 min on 16 vCPUs (AMD EPYC)."]}}